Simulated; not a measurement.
{"material": "amorphous Ti₀.₈Hf₀.₂O₂ on monolayer MoS₂", "family": "amorphous insulators on monolayer channels", "design": {"channel": "MoS2", "host": "Ti", "guest": "Hf", "share": 0.2, "nitrogen": 0}, "what": "one cell of amorphous Ti₀.₈Hf₀.₂O₂", "formula": "Hf7Ti28O70", "method": "Quenched from the melt with the learned potential PET-MAD, which also gave the vibrations, and relaxed with its cell in r²SCAN (our DFT code). The gap with vibrations is from one snapshot, so its difference from the gap at rest is noisy. A gap is at Γ. It passes over one filled level for every 20 anions, and up to as many empty ones that are spread over fewer than ten atoms. The number of empty levels that are passed over is 1 in r²SCAN, 0 in HSE06, and in dielectric-dependent PBE0 0 at rest and 1 in the snapshot. So those four gaps may not all end on the same level. With no empty level passed over in each, and the same filled ones, the gaps would be 3.31, 4.52, 4.90 and 4.48 eV. Our DFT code is version 0.2.0, and VASP is version 6.6.1, in our patched build r10. PET-MAD gives forces in two ways, as the gradient of its energy and by a quicker direct prediction, which needn't agree with it. This cell was quenched with the gradient, and the glasses in the method's own check against measurements with the direct forces. The optical permittivity is from r²SCAN in VASP.", "check_against_measurements": {"summary": "This method failed its check, against 20 barriers for holes by photoemission on MoS₂ and WS₂ of one or more layers. A change of insulator was 1.31 eV off (root mean square), where 0.5 was allowed and predicting no change gives 1.28. The values were 1.0 eV off, and the worst, one each of TiO₂ and ZnO, 2.5 eV. Three changes of channel on silica were 0.95 eV off, against 0.57. Six conduction edges by internal photoemission were from 0.4 eV too low to 1.4 eV too high. These figures are from before hydrogen was tethered to the anions in the melt. The channel's gap, which the barrier for electrons subtracts, is unchecked, as are the density, the permittivity and the bonds.", "properties": {}}, "caveats": ["By our own rule, a cell is partly crystallised if its cations' strongest Bragg peak is over half a perfect crystal's. Glassy ones have 0.15 to 0.4 of it, and some lie between.", "The hybrid's gaps of these glasses can miss those of real films by about 2 eV either way. Silica's is 9.9 eV against a measured 8.9 (Afanas'ev and Stesmans, 2000)."], "quench_ps": 14.1, "partly_crystallised": false, "density_g_cm3": 4.577, "optical_permittivity_zz": 4.746, "gap_ev": {"r2scan": 3.395, "hse06": 4.517, "dielectric_dependent_pbe0": 4.902, "dielectric_dependent_pbe0_with_vibrations": 4.55}, "cations": {"Hf": {"anions_around": 6.571, "median_bond_angstrom": 2.107}, "Ti": {"anions_around": 5.429, "median_bond_angstrom": 1.914}}, "largest_force_left_ev_angstrom": 0.033, "structure_from_learned_potential": {"lattice_angstrom": [[11.143, 0.0, 0.0], [0.0, 11.143, 0.0], [0.0, 0.0, 11.143]], "sites_fractional": [["O", 0.6453, 0.8155, 0.3783], ["Hf", 0.9741, 0.4811, 0.2065], ["Ti", 0.0445, 0.8675, 0.7735], ["O", 0.8341, 0.4326, 0.5936], ["Ti", 0.1196, 0.9763, 0.0213], ["Ti", 0.3317, 0.1796, 0.4049], ["O", 0.73, 0.2557, 0.4129], ["O", 0.708, 0.9069, 0.5994], ["O", 0.7512, 0.9439, 0.089], ["O", 0.3007, 0.1486, 0.5697], ["O", 0.5071, 0.8005, 0.7359], ["O", 0.9352, 0.7795, 0.6828], ["O", 0.7751, 0.0653, 0.2936], ["Ti", 0.6165, 0.1539, 0.2977], ["O", 0.1002, 0.5125, 0.6098], ["Ti", 0.6362, 0.191, 0.7766], ["Hf", 0.8953, 0.188, 0.368], ["Ti", 0.193, 0.6406, 0.5668], ["Hf", 0.4813, 0.4586, 0.9223], ["Ti", 0.2888, 0.4875, 0.14], ["O", 0.8816, 0.8696, 0.3357], ["O", 0.7601, 0.1983, 0.6685], ["O", 0.0092, 0.8718, 0.1325], ["O", 0.0898, 0.0194, 0.6429], ["O", 0.5571, 0.0119, 0.2271], ["Ti", 0.2166, 0.3378, 0.8818], ["Ti", 0.5225, 0.6523, 0.6718], ["O", 0.186, 0.0932, 0.1072], ["O", 0.6868, 0.6662, 0.6215], ["Ti", 0.4683, 0.9196, 0.3608], ["O", 0.1562, 0.9928, 0.8608], ["O", 0.6662, 0.2394, 0.1573], ["O", 0.0832, 0.7296, 0.476], ["O", 0.4965, 0.1365, 0.6883], ["O", 0.2805, 0.5797, 0.4498], ["Ti", 0.9853, 0.4247, 0.5349], ["O", 0.6125, 0.4577, 0.4852], ["Ti", 0.6556, 0.5696, 0.1585], ["Ti", 0.8905, 0.9714, 0.1978], ["O", 0.2289, 0.643, 0.134], ["O", 0.7989, 0.5057, 0.192], ["O", 0.9547, 0.2958, 0.2268], ["O", 0.1716, 0.7862, 0.6984], ["Ti", 0.3273, 0.7879, 0.7626], ["Ti", 0.112, 0.2222, 0.1843], ["O", 0.3525, 0.9562, 0.7275], ["O", 0.32, 0.7289, 0.9085], ["O", 0.364, 0.3956, 0.7855], ["O", 0.9521, 0.0565, 0.0109], ["Ti", 0.7038, 0.304, 0.0194], ["O", 0.635, 0.459, 0.0288], ["O", 0.9863, 0.2366, 0.7818], ["O", 0.5737, 0.33, 0.6761], ["O", 0.9086, 0.9938, 0.7839], ["O", 0.221, 0.8487, 0.0747], ["Ti", 0.4019, 0.282, 0.6643], ["O", 0.2018, 0.2297, 0.318], ["Ti", 0.9634, 0.4902, 0.9045], ["Ti", 0.6581, 0.6601, 0.4385], ["O", 0.6783, 0.7223, 0.1269], ["O", 0.0422, 0.7972, 0.9217], ["O", 0.5511, 0.5603, 0.8008], ["Ti", 0.0861, 0.731, 0.0837], ["O", 0.112, 0.453, 0.8426], ["O", 0.4386, 0.5862, 0.0591], ["O", 0.8754, 0.3635, 0.981], ["O", 0.0125, 0.6665, 0.2334], ["O", 0.6361, 0.0221, 0.8092], ["O", 0.1446, 0.4071, 0.1702], ["O", 0.9884, 0.4807, 0.3864], ["Hf", 0.438, 0.4949, 0.4177], ["Ti", 0.7411, 0.9463, 0.449], ["Ti", 0.9508, 0.2103, 0.9328], ["O", 0.8667, 0.5732, 0.8127], ["O", 0.3442, 0.6482, 0.6722], ["O", 0.0015, 0.0854, 0.2545], ["O", 0.3806, 0.442, 0.2577], ["O", 0.581, 0.5784, 0.3045], ["O", 0.4985, 0.6473, 0.5039], ["O", 0.0062, 0.5766, 0.0343], ["O", 0.8224, 0.6513, 0.4293], ["O", 0.3208, 0.3879, 0.0046], ["O", 0.3808, 0.3527, 0.52], ["Ti", 0.3678, 0.7493, 0.0667], ["Hf", 0.5346, 0.9615, 0.6423], ["Hf", 0.9322, 0.1171, 0.6507], ["Ti", 0.9573, 0.7244, 0.378], ["O", 0.2566, 0.2087, 0.7832], ["O", 0.8758, 0.0489, 0.4946], ["O", 0.0985, 0.2633, 0.9937], ["O", 0.4965, 0.8503, 0.0136], ["O", 0.5722, 0.2877, 0.9099], ["O", 0.7692, 0.174, 0.9199], ["Ti", 0.2327, 0.0646, 0.7056], ["Hf", 0.7789, 0.9726, 0.9095], ["O", 0.7573, 0.8033, 0.8574], ["O", 0.595, 0.0372, 0.4514], ["Ti", 0.8034, 0.7088, 0.7373], ["O", 0.3448, 0.029, 0.3531], ["Ti", 0.6988, 0.3471, 0.5562], ["Ti", 0.5924, 0.865, 0.1378], ["O", 0.449, 0.8072, 0.2293], ["O", 0.4802, 0.2276, 0.3421], ["O", 0.4386, 0.8798, 0.513], ["O", 0.9869, 0.2545, 0.5188]]}, "structure_after_r2scan": {"lattice_angstrom": [[10.694, -0.278, 0.047], [-0.278, 11.225, 0.045], [0.047, 0.045, 11.22]], "sites_fractional": [["O", 0.6541, 0.8216, 0.3786], ["Hf", 0.971, 0.4708, 0.2107], ["Ti", 0.0297, 0.8617, 0.7932], ["O", 0.8274, 0.4373, 0.6055], ["Ti", 0.141, 0.9834, 0.0353], ["Ti", 0.3179, 0.1814, 0.4074], ["O", 0.7371, 0.2514, 0.4198], ["O", 0.7287, 0.9529, 0.6032], ["O", 0.7642, 0.9505, 0.0937], ["O", 0.274, 0.1452, 0.5684], ["O", 0.5095, 0.8088, 0.7163], ["O", 0.9167, 0.7735, 0.7031], ["O", 0.7875, 0.0768, 0.297], ["Ti", 0.6201, 0.1611, 0.3033], ["O", 0.0985, 0.5197, 0.5991], ["Ti", 0.619, 0.1921, 0.778], ["Hf", 0.9191, 0.2086, 0.3765], ["Ti", 0.1987, 0.6418, 0.5463], ["Hf", 0.4928, 0.4673, 0.9083], ["Ti", 0.2995, 0.4897, 0.1315], ["O", 0.8851, 0.8811, 0.3361], ["O", 0.7507, 0.2012, 0.675], ["O", 0.0304, 0.8744, 0.1529], ["O", 0.0648, 0.9986, 0.6637], ["O", 0.5625, 0.0132, 0.2322], ["Ti", 0.2128, 0.3401, 0.8733], ["Ti", 0.5191, 0.6601, 0.6578], ["O", 0.2177, 0.1066, 0.1071], ["O", 0.6911, 0.6843, 0.6052], ["Ti", 0.4522, 0.9273, 0.3554], ["O", 0.1541, 0.9928, 0.8723], ["O", 0.6571, 0.2458, 0.1616], ["O", 0.095, 0.7463, 0.4712], ["O", 0.4883, 0.143, 0.6651], ["O", 0.2763, 0.5733, 0.4281], ["Ti", 0.9806, 0.4121, 0.5471], ["O", 0.6104, 0.4483, 0.4784], ["Ti", 0.6521, 0.5715, 0.1498], ["Ti", 0.9095, 0.9873, 0.1982], ["O", 0.2447, 0.6456, 0.122], ["O", 0.7943, 0.498, 0.1876], ["O", 0.9503, 0.2842, 0.2017], ["O", 0.158, 0.7843, 0.7204], ["Ti", 0.3237, 0.7927, 0.7581], ["Ti", 0.1167, 0.2241, 0.1724], ["O", 0.3443, 0.9584, 0.7177], ["O", 0.3463, 0.7366, 0.9035], ["O", 0.3623, 0.4051, 0.7748], ["O", 0.9792, 0.0674, 0.0457], ["Ti", 0.6976, 0.3005, 0.0183], ["O", 0.6466, 0.4606, 0.0138], ["O", 0.9823, 0.2008, 0.7881], ["O", 0.5679, 0.3367, 0.683], ["O", 0.8798, 0.9802, 0.8195], ["O", 0.2411, 0.8519, 0.0708], ["Ti", 0.3887, 0.284, 0.6608], ["O", 0.1968, 0.2434, 0.3204], ["Ti", 0.9622, 0.4848, 0.9109], ["Ti", 0.6662, 0.6675, 0.4297], ["O", 0.6997, 0.7231, 0.1388], ["O", 0.0361, 0.7866, 0.9415], ["O", 0.5696, 0.5752, 0.7865], ["Ti", 0.0922, 0.7313, 0.0883], ["O", 0.1022, 0.4465, 0.8277], ["O", 0.465, 0.5935, 0.0543], ["O", 0.8723, 0.351, 0.9756], ["O", 0.0258, 0.6537, 0.2416], ["O", 0.6018, 0.0241, 0.8038], ["O", 0.1507, 0.4092, 0.1691], ["O", 0.9662, 0.413, 0.3861], ["Hf", 0.4379, 0.486, 0.4065], ["Ti", 0.7549, 0.9631, 0.4392], ["Ti", 0.9414, 0.1924, 0.9375], ["O", 0.8541, 0.5595, 0.8252], ["O", 0.336, 0.6559, 0.6604], ["O", 0.0236, 0.0944, 0.2699], ["O", 0.3963, 0.4357, 0.2418], ["O", 0.5855, 0.5815, 0.301], ["O", 0.4991, 0.6388, 0.4944], ["O", 0.0122, 0.5681, 0.0406], ["O", 0.8387, 0.6487, 0.4164], ["O", 0.3237, 0.4027, 0.9918], ["O", 0.3649, 0.3505, 0.5159], ["Ti", 0.3846, 0.754, 0.0633], ["Hf", 0.5312, 0.9719, 0.6254], ["Hf", 0.8973, 0.0861, 0.6625], ["Ti", 0.969, 0.7419, 0.3668], ["O", 0.258, 0.2091, 0.7808], ["O", 0.8989, 0.0561, 0.4858], ["O", 0.102, 0.2682, 0.9897], ["O", 0.5405, 0.8639, 0.0171], ["O", 0.5607, 0.2884, 0.9078], ["O", 0.7538, 0.1606, 0.9312], ["Ti", 0.2172, 0.061, 0.7093], ["Hf", 0.7203, 0.9465, 0.9144], ["O", 0.7268, 0.781, 0.8624], ["O", 0.5898, 0.0353, 0.4477], ["Ti", 0.7829, 0.6859, 0.7504], ["O", 0.3284, 0.0301, 0.3504], ["Ti", 0.6929, 0.3447, 0.5583], ["Ti", 0.6141, 0.8656, 0.1593], ["O", 0.4493, 0.8077, 0.2242], ["O", 0.4795, 0.2285, 0.353], ["O", 0.4267, 0.8752, 0.5045], ["O", 0.9854, 0.2493, 0.551]]}, "run_times": ["r²SCAN and HSE06 on the channel in our DFT code, 2 runs (3 to 12 atoms): 8 to 30 s each on 16 vCPUs (AMD EPYC, Intel Xeon).", "melt and quench of the film with PET-MAD, 16 runs (132 atoms): 1,575 to 3,360 s each on 4 vCPUs (AMD EPYC).", "relaxation of the sheet on the film with PET-MAD and D3, 16 runs (168 atoms): 433 to 799 s each on 4 vCPUs (AMD EPYC).", "r²SCAN+rVV10 relaxation of the stack in our DFT code, 16 runs (168 atoms): 80 to 182 s each on 16 vCPUs (AMD EPYC, Intel Xeon).", "melt, quench and vibrations of the glass with PET-MAD, on its energy's gradient, 6 runs (105 atoms): 3,963 to 4,126 s each on 4 vCPUs (AMD EPYC).", "r²SCAN relaxation of the glass in our DFT code, 6 runs (105 atoms): 159 to 551 s each on 16 vCPUs (AMD EPYC, Intel Xeon).", "levels of the glass in our DFT code, once with HSE06 and twice with dielectric-dependent PBE0, 6 runs (105 atoms): 315 to 553 s each on 16 vCPUs (AMD EPYC, Intel Xeon)."]}